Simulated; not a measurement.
{"formula": "Ca2FeNi3Ge4", "space_group": "P-4m2", "property": "Bader charges", "method": {"name": "r²SCAN, with Bader's analysis of the density", "program": "our DFT code", "known_error": "In our tests on over 100 crystals, our DFT code's and VASP's mean charges of an element differed by 0.01 e in the median, and by about 0.3 e at most, in perchlorates, where our DFT code's match a calculation with all the electrons."}, "notes": ["Sites are numbered by element in the order of the structure's list, and are given only where an element's atoms differ by 0.05 e or more.", "A Bader charge is not an oxidation state: in a salt it's usually smaller, and in an alloy it also counts how the atoms share the space.", "Our own script averages the atoms' charges, and gives any maximum of the density on a bond between two like atoms of a non-metal or metalloid to those atoms.", "Electrons between the atoms, as in an electride, count as an atom's unless the density has a maximum there.", "The remaining notes are on the crystal's structure and ground state.", "r²SCAN puts the magnetic metals Cr, Fe and Co too low in energy beside many of their compounds, so one that has been made can seem unstable, most of all where that element is among its competing phases.", "r²SCAN can give a metal moments that are too large, or that the real one lacks, and can choose the wrong order."], "caution": "The crystal's structure or ground state is in some doubt; see the notes after the results.", "structure": {"cell": {"a": 4.037, "c": 10.019}, "sites": [["Ca", "2g", 0, 0.5, 0.2543], ["Fe", "1a", 0, 0, 0], ["Ni", "1b", 0.5, 0.5, 0], ["Ni", "2g", 0, 0.5, 0.6263], ["Ge", "1c", 0.5, 0.5, 0.5], ["Ge", "1d", 0, 0, 0.5], ["Ge", "2g", 0, 0.5, 0.866]], "relaxed_in": "r²SCAN", "starting_structure": "a calculated one from the Alexandria database"}, "values": {"mean_charges_e": {"Ca": 1.39, "Fe": 0.2, "Ni": -0.46, "Ge": -0.4}, "charges_of_unlike_sites_e": {"Ni1": -0.32, "Ni2": -0.53, "Ge1": -0.16, "Ge2": -0.16, "Ge3": -0.64}, "mean_basin_volumes_Å3": {"Ca": 13.0, "Fe": 14.2, "Ni": 15.4, "Ge": 19.2}}, "ground_state": {"method": "r²SCAN", "program": "our DFT code", "energy_above_hull_meV_per_atom": 49, "magnetic_order": "antiferromagnetic"}, "notes_on_the_results": {"notes": ["The remaining notes are on the crystal's structure and ground state.", "In its magnetic order, a distortion strains the crystal by up to 0.4% and shifts atoms by up to 0.02 Å, which is averaged out in the structure that is given."]}, "run_times": {"this_property": ["Our DFT code, r²SCAN single point with Bader charges (20 atoms, 280 k-points, spin-polarised): 91 s on 16 vCPUs (AMD EPYC)."]}}